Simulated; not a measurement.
{"formula": "K2NaAgF4", "space_group": "P2/m", "property": "refractive index and optical absorption", "method": {"name": "r²SCAN by independent particles, moved to HSE06's gap, without excitons, local fields, phonons or spin–orbit coupling", "program": "dft", "known_error": "In our tests on 54 crystals with direct gaps over 1.2 eV, it missed the refractive index measured below the gap by 3% on average, while Abbe numbers were about a quarter too high, and absorption near the edge was often only half the measured."}, "notes": ["The onsets rest on HSE06's gap, which is too narrow in such halides, and leave out excitons, which lower a real edge and so take back part of that error. In our tests on five, that gap lay from 1.5 eV under the measured edge of absorption to 0.3 above it.", "The remaining notes are on the crystal's structure and ground state.", "r²SCAN puts Cu's and Ag's filled d levels too high, so such a compound's gap is typically 1 to 2 eV too narrow, and can close."], "structure": {"cell": {"a": 6.116, "b": 3.564, "c": 6.205, "beta": 109.18}, "sites": [["K", "1a", 0, 0, 0], ["K", "1f", 0, 0.5, 0.5], ["Na", "1e", 0.5, 0.5, 0], ["Ag", "1g", 0.5, 0, 0.5], ["F", "2m", 0.2786, 0, 0.768], ["F", "2n", 0.2735, 0.5, 0.2443]], "relaxed_in": "r²SCAN", "starting_structure": "a calculated one from the Alexandria database"}, "values": {"refractive_index_at_long_wavelengths": 1.48, "electronic_permittivity": 2.19, "refractive_index_at_589_nm": 1.49, "birefringence_at_long_wavelengths": 0.005, "birefringence_at_589_nm": 0.004, "abbe_number": 68, "onset_of_direct_absorption_at_1_per_μm_eV": 5.38, "onset_above_band_gap_eV": 0.85, "onset_of_direct_absorption_at_10_per_μm_eV": 7.39, "direct_absorption_at_589_nm_per_μm": 0, "efficiency_of_an_ideal_solar_cell_0.5_μm_thick_by_direct_absorption_percent": 0.0}, "ground_state": {"method": "r²SCAN", "program": "dft", "energy_above_hull_meV_per_atom": 41, "magnetic_order": "none"}, "notes_on_the_results": {"notes": ["Every transition is moved up by 1.50 eV, which makes the least direct gap 4.64 eV, as in HSE06. The band gap in HSE06 is 4.52 eV, and without phonons nothing is absorbed between the two.", "The transition across r²SCAN's least direct gap, at Γ, is forbidden or nearly so: its Kane energy 2|p|²/m is under 0.01 eV. The first transition at that point whose mean Kane energy is 1 eV or more lies 2.32 eV higher.", "Direct absorption that is under 1 per μm, but can still matter in a thick piece, begins at the least direct gap of 4.64 eV.", "Some polarisation reaches 1 per μm at 5.17 eV, and at 7.04 eV all of them do, a spread of 1.87 eV. The first polarisation lies along b and the last at 17° from c, 90° apart. In between, the strongest absorption falls back to 1.8 per μm, at 6.92 eV.", "Up to 12 eV, the mean ε₂, smoothed by 0.1 eV, has peaks of 1.3 at 8.4 eV and 1.4 at 9.8 eV."]}, "run_times": {"this_property": ["HSE06 single point with band energies (8 atoms, 48 k-points, bands at 5 k-points): 12 s on 16 vCPUs (Intel Xeon).", "r²SCAN single point with independent-particle optics (8 atoms, 120 k-points, 60-point k-mesh for the optics, 64 bands, k·p interpolation between the k-points): 33 s on 4 vCPUs (Intel Xeon).", "r²SCAN single point with independent-particle optics (8 atoms, 120 k-points, 1 k-point for the optics, 14 empty bands): 14 s on 4 vCPUs (Intel Xeon).", "Together these used 6.3 vCPU-minutes."]}}